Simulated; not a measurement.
{"formula": "MgZnSe2", "space_group": "Pmn2_1", "property": "doping limits", "method": {"name": "r²SCAN+rVV10 supercells of the charged native defects, at one k-point, corrected for their size, and set against HSE06's band edges", "program": "VASP 6.6.1, with our DFT code for the band edges and the permittivity, and pydefect 0.10.1 for the correction", "known_error": "Where two crystals' limits differed by 0.75 eV or more, the one with the lower value had reached the higher measured carrier density in 26 of 26 p-type pairs, mostly against three oxides, and 36 of 47 n-type ones, and in wide gaps the limits can be too hopeful by 0.7 eV or more."}, "notes": ["The limits are from vacancies of Mg, Zn and Se; interstitial Mg, Zn and Se; the antisites Se on Mg, Se on Zn, Mg on Se and Zn on Se. Net charges are in brackets, with any spin. With its electrons paired, each is taken at its usual charges, or, if it has none, at growing charges of both signs, up to one that is too great for it, and beyond 4 only as far as its ions' full charges lead. Unpaired electrons are tried where one of those states has a level for them. A listed state needn't be the defect's stable one anywhere in the gap, and at a high charge may include carriers that the host traps beside it. The supercell has 48 atoms, and its images lie 9.8 Å apart. There, at one mean-value k-point, away from Γ, VASP relaxed 77 defect structures with PBEsol, and then, with r²SCAN+rVV10, each defect's best at each charge that it held. A relaxation stops, often at its first step in the second functional, once it is predicted to gain under 4 meV more in the first or 8 meV in the second, and that gain is counted. One that runs out of steps may have up to 50 meV left. The size correction (after Kumagai and Oba) uses a static permittivity of 7.6 to 8.2 by axis.", "A limit is the Fermi level at which the first of these native defects costs nothing, and says nothing of whether a dopant dissolves or is shallow.", "The remaining notes are on the crystal's structure and ground state.", "The gap in r²SCAN+rVV10 is typically 20 to 30% too narrow, by our tests."], "caution": "Some of these results are doubtful; see the notes after them.", "values": {"host_band_gap_eV": 3.01, "p_type_limit_above_valence_band_eV": -0.02, "n_type_limit_below_conduction_band_eV": -0.02, "growth_for_these_limits": "the best for each doping"}, "structure": {"cell": {"a": 4.079, "b": 7.131, "c": 6.657}, "sites": [["Mg", "2a", 0, 0.0864, 0], ["Zn", "2a", 0, 0.4209, 0.499], ["Se", "2a", 0, 0.0958, 0.6168], ["Se", "2a", 0, 0.4262, 0.129]], "relaxed_in": "r²SCAN+rVV10", "starting_structure": "a calculated one from the Alexandria database"}, "ground_state": {"method": "r²SCAN+rVV10", "program": "our DFT code", "energy_above_hull_meV_per_atom": 27, "magnetic_order": "none"}, "notes_on_the_results": {"notes": ["Aligned by the mean electrostatic potential, HSE06's valence-band top lies 0.34 eV below r²SCAN+rVV10's, and its conduction-band bottom 0.18 eV above r²SCAN+rVV10's, whose gap is 2.50 eV with the supercell's settings. The chemical potentials are bounded by the crystal's competing phases, calculated in our DFT code with r²SCAN+rVV10 at 0 K. Any lower form of its own formula is ignored. These energies put the crystal 27 meV per atom above its competing phases of other formulas, which is within the functional's error, so it is taken as level with them, which narrows the chemical potentials' range or fixes them.", "p-type limit: −0.02 eV, counted from the valence-band top into the gap, and so inside the band. Only with the Fermi level there would interstitial Mg (2+) cost nothing. In a gap this wide, the error in that edge leaves it open whether p-type doping is hindered. This is with chemical potentials, counted from the elements at 0 K, of −2.88 eV for Mg, −1.59 eV for Zn and −0.07 eV for Se, in equilibrium with solid MgSe from the Materials Project, solid ZnSe from the Materials Project and solid MgSe₂ from the Materials Project.", "In that growth, with the Fermi level at the valence-band top, the formation energies, in the order in which the donors would pin it, are 0.04 eV for interstitial Mg (2+), 0.55 eV for Se on Mg (2+), 0.57 eV for interstitial Zn (2+), 0.63 eV for Se on Zn (2+), 0.87 eV for the Se vacancy (2+), 2.95 eV for Mg on Se (4+), 3.53 eV for Zn on Se (4+), 0.92 eV for Se on Mg (+, spin 1/2), 0.96 eV for Se on Zn (+, spin 1/2), 3.42 eV for Zn on Se (3+, spin 1/2), 3.60 eV for Mg on Se (3+, spin 1/2), 3.03 eV for Zn on Se (2+), 3.96 eV for Mg on Se (2+), 2.05 eV for interstitial Zn (+, spin 1/2), 2.66 eV for interstitial Mg (+, spin 1/2), 2.66 eV for the Se vacancy (+, spin 1/2), 4.43 eV for Zn on Se (+, spin 1/2) and 5.56 eV for Mg on Se (+, spin 1/2). Where a defect costs more at a greater charge, by these energies it never takes that charge with the Fermi level in the gap. Interstitial Mg (2+) has 6 Se at 2.72 to 2.96 Å, 3 Zn at 2.82 to 3.30 Å and 1 Mg at 2.97 Å.", "n-type limit: −0.02 eV, counted from the conduction-band bottom into the gap, and so inside the band. Only with the Fermi level there would the Zn vacancy (2−) cost nothing. In a gap this wide, the error in that edge leaves it open whether n-type doping is hindered. This is with chemical potentials, counted from the elements at 0 K, of −1.29 eV for Mg, 0.00 eV for Zn and −1.66 eV for Se, in equilibrium with elemental Zn, solid MgSe from the Materials Project and solid ZnSe from the Materials Project.", "In that growth, with the Fermi level at the conduction-band bottom, the formation energies, in the order in which the acceptors would pin it, are 0.05 eV for the Zn vacancy (2−), 0.12 eV for the Mg vacancy (2−), 1.95 eV for the Se vacancy (2−), 2.93 eV for the Se vacancy (3−, spin 1/2), 3.93 eV for Se on Mg (4−), 3.56 eV for Se on Mg (3−, spin 1/2), 2.48 eV for interstitial Se (2−), 3.77 eV for Zn on Se (3−, spin 1/2), 2.57 eV for Zn on Se (2−), 5.20 eV for Zn on Se (4−), 3.11 eV for Se on Mg (2−), 6.34 eV for Mg on Se (4−), 5.02 eV for Mg on Se (3−, spin 1/2), 1.82 eV for the Zn vacancy (−, spin 1/2), 1.89 eV for the Mg vacancy (−, spin 1/2), 3.99 eV for Mg on Se (2−), 2.16 eV for the Se vacancy (−, spin 1/2), 2.51 eV for Zn on Se (−, spin 1/2), 3.21 eV for interstitial Se (−, spin 1/2), 3.99 eV for Mg on Se (−, spin 1/2) and 4.18 eV for Se on Mg (−, spin 1/2). Where a defect costs more at a greater charge, by these energies it never takes that charge with the Fermi level in the gap. Around the Zn vacancy (2−), its 4 nearest Se (at first 2.46 Å away) move about 0.05 Å inwards.", "HSE06 often falls short in a gap this wide. DD-RSH-CAM, a hybrid whose exact exchange follows the crystal's screening in r²SCAN, puts the band edges 3.8 eV apart, by our DFT code and without spin–orbit coupling. With its edges in place of HSE06's, the same defects would give a p-type limit of 0.40 eV and an n-type limit of 0.37 eV. In our tests on four oxides and nitrides, published n-type limits lay within about 0.2 eV of DD-RSH-CAM's, and three p-type ones between the two hybrids'.", "Se on Mg (4+), Se on Mg (3+), Se on Zn (4+) and Se on Zn (3+) are left out, since each doesn't hold that charge here, and takes electrons from the valence band or from distant atoms. Whether a defect holds a charge was tested only in PBEsol or r²SCAN, so a state that is left out might be held with the Fermi level between r²SCAN's band edge and HSE06's. The p-type limit lies beyond r²SCAN's own band edge, so such a state could pin the Fermi level sooner.", "Another form of this crystal is 3 meV per atom lower, so this one may be unstable to a distortion that this supercell can't hold."]}, "run_times": {"this_property": ["Our DFT code, r²SCAN single point, 2 runs (8 atoms): 9 s (54 k-points) and 15 s (192 k-points) on 4 vCPUs (AMD EPYC).", "Our DFT code, r²SCAN single point with band energies, 3 runs (8 atoms): from 8 s (54 k-points, bands at 4 k-points) to 15 s (108 k-points, bands at 4 k-points) on 4 vCPUs (AMD EPYC), summing to 37 s.", "Our DFT code, HSE06 single point (8 atoms, 54 k-points): 28 s on 16 vCPUs (AMD EPYC).", "Our DFT code, r²SCAN DFPT Γ-point phonons, permittivity and Born charges with their ground state (8 atoms, 90 k-points, further k-points of its own for the field's response): 63 s on 16 vCPUs (AMD EPYC).", "pydefect, finite-size charge corrections, 116 runs: 2 to 3 s each on 4 vCPUs, summing to 4.0 min.", "Our DFT code, r²SCAN DFPT permittivity and Born charges with their ground state (8 atoms, 90 k-points, further k-points of its own for the field's response): 33 s on 16 vCPUs (AMD EPYC).", "Our DFT code, RPA@r²SCAN dielectric matrix at one q-point with its ground state (8 atoms, 2 k-points, 808 empty bands, 150 eV screening cutoff): 12 s on 16 vCPUs (AMD EPYC).", "Our DFT code, DD-RSH-CAM single point (8 atoms, 54 k-points): 55 s on 16 vCPUs (AMD EPYC).", "Its runs, timed or not, include those on the perfect crystal, and any on an element, but not those behind its hull of competing phases."]}}